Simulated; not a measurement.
{"formula": "Y8Si3PS4", "space_group": "R-3m", "property": "optical response and colour of a metal", "method": {"name": "r²SCAN", "program": "dft", "known_error": "In our tests on 21 metals, its reflectance near 633 nm missed the measured one by 4 percentage points in the median, but by 19 to 28 in copper, TiN and AuAl₂, and in an earlier test by 38 in VN."}, "notes": ["The spectrum is that of independent particles, without local fields or spin–orbit coupling. The free electrons' damping isn't calculated, but taken as 0.1 eV. The transitions between bands are smeared by 0.1 eV, and their lifetimes, which would smooth peaks and dips, are left out.", "A reflectance is a flat surface's at normal incidence, and the colour is that of its mirror reflection in daylight. They and ε are means over polarisations. The film is free-standing and has that mean ε, and the sunlight is AM1.5G. The sphere is far smaller than the wavelength, and a value for a range is a mean over photon energy.", "The lowest plasmon is taken as the first energy at which ε₁ rises through zero with an ε₂ under 2, or under 5 if that zero is sharp. The strongest peak of energy loss can lie far higher. Over 8 eV ε₁ often grazes zero, so the plasmon can be many eV wide, and another zero could have counted. Its energy hasn't been tested against measurement."], "values": {"unscreened_plasma_energy_of_free_electrons_eV": 2.91, "least_unscreened_plasma_energy_over_polarisations_eV": 2.82, "polarisation_of_plasmon_and_onset": "none, as they are those of the mean ε", "lowest_plasmon_eV": 16.5, "interband_onset_eV": null, "reflectance_percent": {"450 nm": 31, "550 nm": 34, "633 nm": 37, "650 nm": 37}, "permittivity_at_633_nm": {"ε1": 4.8, "ε2": 10}, "interband_ε2": {"0.5 eV": 5.3, "0.75 eV": 6.9, "1 eV": 7.8, "1.25 eV": 11, "1.5 eV": 11, "2 eV": 9.8, "3 eV": 8.0, "5 eV": 6.5}, "colour_CIELAB": {"L*": 65, "a*": 2, "b*": 4, "C*": 5}, "sunlight_absorbed_by_an_opaque_piece_percent": 63, "daylight_through_a_10_nm_film_percent": 44, "width_of_hyperbolic_range_eV": 0.0, "absorption_of_a_small_sphere_in_water_um2_per_um3": {"400 to 700 nm": 17, "700 to 1350 nm": 6.9}, "mean_interband_ε2_from_800_to_2500_nm": 8.7}, "structure": {"cell": {"a": 8.055, "c": 19.754}, "sites": [["Y", "6c", 0, 0, 0.2488], ["Y", "18h", 0.1666, 0.8334, 0.5809], ["Si", "9d", 0.5, 0, 0.5], ["P", "3b", 0, 0, 0.5], ["S", "3a", 0, 0, 0], ["S", "9e", 0.5, 0, 0]], "relaxed_in": "r²SCAN", "starting_structure": "a calculated one from the Alexandria database"}, "ground_state": {"method": "r²SCAN", "program": "dft", "energy_above_hull_meV_per_atom": 28, "magnetic_order": "none"}, "notes_on_the_results": {"notes": ["The free electrons' plasma energy is 2.91 eV (3.0 across c and 2.8 along c). The mean ε₁ first rises through zero at 0.75 eV, but with an ε₂ of 8.9 that is too damped to count as a plasmon. The lowest zero that is sharp, or has little loss, is the plasmon at 16.50 eV.", "Up to 8 eV, the mean ε₂ of the transitions between bands has a local peak of 12 at 1.4 eV. It is already over 1 at 0.3 eV, the lowest energy that is looked at, so no onset is given. A clear window, in which it stays under 1 just above the plasmon, is looked for only where the plasmon lies under 5 eV.", "Between 0.5 and 5 eV, a small sphere of it in water absorbs with its most prominent peak at 0.71 eV, where its cross-section for each volume is 8.7 μm² per μm³ and ε is −1.9 + 5.3i for the polarisation that absorbs most. By 5 eV that cross-section has risen further, to 44. The sphere's plasmon needs ε₁ near −3.5 and a small ε₂.", "From 6.54 eV to 7.49 eV, ε₁ is negative for one polarisation and positive for another. But to count as hyperbolic it has to be larger in size than ε₂ in both, and no such range is 0.05 eV wide. Within that stretch it comes nearest at 7.18 eV, where ε is −0.95 + 6.7i across c and 0.99 + 6.9i along c."]}, "run_times": {"this_property": ["r²SCAN single point with independent-particle optics (16 atoms, 6×6×6 k-mesh, 211 bands, k·p interpolation between the k-points): 2.4 min on 4 vCPUs (AMD EPYC)."]}}